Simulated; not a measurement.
{"material": "amorphous SiO₂/largely crystalline HfO₂ with an oxide layer of 50% Ce and 50% Ge", "family": "dipole layers between amorphous silica and largely crystalline hafnia", "design": {"dopant": "Ge", "codopant": "Ce", "share": 50}, "added_cations_1e14_per_cm2": {"Ce": 3.63, "Ge": 3.63}, "method": "Learned potentials made this structure. NEP89 quenched the two films, and PET-MAD relaxed them, and then, with every mass set to 25 u, melted the middle of the stack at 5000 K, held it at 3200 K for 4.5 ps, cooled it to 1400 K in 9 ps and then to 100 K, and relaxed it. r²SCAN at 500 eV (PAW, Γ point, dipole correction) then relaxed it for up to 12 steps, towards 0.12 eV/Å. Atoms tagged 0 stayed where the potentials put them, and those tagged 2 moved as one body. The undoped stacks' and crystalline oxides' values were calculated beforehand in the DFT code, with the same PAW files. A threshold shift is the vacuum step of a blank, which is the same stack with a layer of HfO₂, less this stack's.", "check_against_measurements": "This method missed its check: for six elements, differences between mean shifts were 0.32 V off, where 0.25 was allowed and predicting no change gives 0.44. That supports a large change's direction, and not its size. The other quantities are unchecked. No measured shift was compared for Ce. No measured shift was compared for Ge.", "limits": "There is no silicon channel, gate metal or fixed charge, and the layer was put at the interface by hand. The potentials have no explicit long-range electrostatics. PET-MAD's energies favour large dipoles more than r²SCAN's do, so it probably exaggerates differences between layers. The slab's free faces can set its gap. The melt's height is fixed by an assumed volume for each oxide, which the added thickness mostly repeats.", "note": "This is one small glass. Its step scatters from glass to glass by 0.6 to 1.2 V, depending on the layer, so only the mean of many is a prediction. A state's shares are as the DFT code divides it among the atoms, and another division would give other shares.", "zero_of_the_shifts": "The blank only adds HfO₂ to HfO₂, which should shift nothing, yet its vacuum step lies 0.26 ± 0.05 V from that of the stack with no layer, for an unknown cause. So the zero of these shifts is unsure by about that much, and those from the blank were mostly more negative than the measured ones.", "threshold_shift_of_all_cells_V": {"mean": -0.392, "standard_error": 0.061, "cells": 122, "mean_from_the_stack_with_no_layer": -0.126}, "r2SCAN": {"vacuum_step_hafnia_less_silica_eV": -0.852, "slab_gap_eV": 1.564, "highest_filled_state_shares": {"Si": 0.0, "O": 0.94, "Hf": 0.05, "Ce": 0.0, "Ge": 0.0}, "lowest_empty_state_shares": {"Si": 0.0, "O": 0.04, "Hf": 0.0, "Ce": 0.96, "Ge": 0.0}, "threshold_shift_V": -1.123, "largest_force_left_eV_per_angstrom": 0.093, "dopants": {"Ce": {"effective_coordination_number": 4.21, "oxygen_bond_angstrom": 2.144, "share_of_its_oxygens_on_Si": 0.24, "share_of_its_oxygens_on_Hf": 0.59}, "Ge": {"effective_coordination_number": 3.97, "oxygen_bond_angstrom": 1.75, "share_of_its_oxygens_on_Si": 0.27, "share_of_its_oxygens_on_Hf": 0.47}}, "Si_O_Si_bridges": 43, "oxygens_on_one_Si": 10, "O_O_bonds": 0}, "structure_from_the_learned_potentials": {"cell_angstrom": [10.5, 10.5, 29.0], "elements": "Si Si O O O Si O Si Si O O Si O O Si O O O O O O Si O O Si Si Si Si O O O Si O O O O Si O Si O O O O O Si O O O Si O O Si O Si O O Si O O O Si O Si O O O O O Si O Si O O O O Hf O Hf O Hf O O Hf O Hf Hf O O Hf O O O Hf O Hf O Hf O O O Hf O Hf O Hf Hf O Hf O O O O O O O O O O O O Hf O O O O Hf Hf O O Hf O O O Hf Hf Hf O Hf O O Hf O O O O Ce O Ge O Ce O Ce O Ge Ge O Ge O O O O O O O O O O Ce", "tags": "011011000100011110110110101111011001110111111100100100111010000011000100212111112222122221121212211111221112212111212121221212121222212221112211111111111111111111111111", "positions_angstrom": [[5.265, 9.789, 6.067], [7.571, 5.731, 9.125], [9.656, 8.922, 15.269], [4.364, 3.748, 6.472], [8.706, 5.352, 10.231], [7.146, 1.714, 14.481], [2.082, 4.79, 7.123], [4.171, 7.804, 8.081], [0.012, 1.104, 6.794], [5.0, 7.566, 11.956], [4.382, 6.175, 7.8], [0.307, 8.926, 5.802], [2.952, 1.602, 7.277], [1.478, 1.226, 11.686], [8.103, 9.167, 10.671], [8.273, 5.456, 13.531], [9.295, 1.792, 20.172], [5.263, 8.869, 7.445], [3.393, 9.692, 11.746], [7.118, 1.593, 12.83], [6.665, 4.502, 8.593], [3.662, 8.182, 11.237], [1.79, 2.928, 9.016], [0.81, 10.486, 5.906], [0.387, 1.789, 12.747], [8.231, 9.89, 6.039], [0.85, 7.739, 11.221], [6.354, 7.694, 11.08], [6.076, 0.723, 15.239], [1.056, 9.272, 10.708], [0.596, 0.721, 8.292], [8.094, 1.634, 11.533], [3.086, 4.531, 12.317], [3.448, 6.298, 5.431], [4.139, 8.991, 5.141], [6.508, 9.124, 10.266], [2.144, 10.436, 11.02], [7.392, 2.408, 10.273], [2.056, 1.378, 8.61], [2.39, 7.278, 11.69], [9.103, 8.482, 9.616], [10.335, 7.687, 12.442], [6.45, 6.548, 9.976], [7.069, 3.32, 14.765], [10.313, 5.262, 10.021], [3.604, 8.2, 14.428], [1.498, 8.148, 5.011], [10.365, 4.466, 8.599], [1.477, 4.534, 12.612], [6.758, 9.815, 5.381], [2.825, 8.132, 7.222], [6.132, 3.199, 9.543], [8.307, 6.558, 7.892], [2.994, 7.885, 5.614], [3.927, 8.064, 9.648], [2.83, 0.477, 9.66], [6.923, 4.799, 14.086], [8.932, 0.849, 6.431], [0.483, 6.75, 9.965], [9.318, 9.075, 5.113], [3.603, 5.219, 6.692], [0.397, 2.699, 6.684], [4.455, 2.186, 7.079], [5.073, 0.924, 6.242], [7.809, 7.954, 11.831], [5.682, 4.769, 13.004], [5.297, 2.321, 8.478], [10.45, 8.149, 7.221], [1.056, 3.74, 7.792], [4.531, 6.612, 16.677], [9.045, 8.014, 8.05], [8.076, 9.159, 7.472], [2.054, 5.696, 23.929], [3.633, 8.789, 18.446], [9.049, 5.696, 23.925], [9.029, 7.334, 13.92], [1.738, 2.38, 15.918], [3.913, 7.516, 20.035], [2.086, 9.914, 20.387], [3.882, 0.303, 19.662], [9.042, 2.886, 23.985], [2.048, 0.445, 23.935], [0.3, 1.737, 23.563], [0.304, 0.484, 21.979], [7.656, 9.654, 15.751], [9.056, 9.575, 22.465], [9.054, 0.447, 23.937], [0.299, 3.21, 22.177], [3.801, 6.986, 23.561], [5.139, 9.307, 20.412], [5.585, 4.395, 20.392], [5.551, 8.136, 23.988], [7.736, 8.738, 19.096], [5.547, 0.445, 23.921], [10.138, 7.888, 17.045], [7.309, 0.478, 21.979], [2.052, 4.323, 22.458], [7.584, 3.192, 18.852], [1.963, 4.412, 20.386], [6.771, 8.225, 17.065], [7.208, 1.614, 20.06], [5.172, 1.874, 20.095], [9.046, 4.321, 22.459], [7.287, 5.732, 21.979], [0.297, 0.266, 19.802], [3.735, 3.453, 19.761], [4.279, 2.357, 13.663], [5.544, 4.325, 22.462], [2.054, 2.888, 23.986], [6.476, 7.172, 19.646], [2.051, 8.138, 23.987], [4.095, 3.522, 17.692], [8.815, 9.482, 17.478], [0.795, 9.508, 18.046], [7.306, 8.456, 22.176], [9.52, 2.25, 11.979], [5.546, 5.694, 23.94], [9.201, 9.549, 20.312], [3.789, 0.476, 21.974], [9.17, 4.71, 20.242], [5.552, 9.567, 22.458], [5.544, 2.886, 23.986], [9.457, 7.176, 18.839], [3.802, 8.452, 22.168], [9.636, 3.099, 16.524], [3.796, 1.736, 23.555], [0.536, 5.895, 19.865], [3.798, 3.2, 22.16], [7.056, 5.418, 17.676], [7.3, 6.985, 23.563], [0.304, 8.456, 22.166], [0.306, 5.733, 21.974], [7.294, 3.206, 22.166], [9.6, 3.177, 18.624], [0.304, 6.989, 23.557], [2.053, 9.574, 22.46], [3.805, 5.729, 21.977], [7.202, 5.288, 19.676], [0.416, 4.765, 18.15], [1.969, 7.234, 20.111], [7.297, 1.739, 23.557], [9.056, 8.136, 23.989], [9.661, 6.386, 15.713], [3.786, 5.708, 19.01], [0.216, 1.513, 18.206], [0.235, 0.843, 16.069], [0.293, 0.745, 13.928], [2.341, 8.979, 17.279], [1.29, 5.649, 13.761], [0.501, 4.476, 15.784], [7.006, 0.076, 18.946], [3.627, 6.422, 14.227], [1.623, 7.473, 16.744], [3.705, 5.198, 17.344], [6.299, 6.595, 16.702], [8.531, 0.118, 11.118], [4.557, 3.511, 12.428], [7.376, 8.357, 14.354], [0.595, 4.588, 11.258], [2.574, 1.865, 19.676], [4.254, 0.752, 17.675], [2.67, 5.028, 15.954], [6.25, 5.906, 15.082], [2.393, 10.237, 16.054], [8.46, 0.99, 15.136], [0.96, 3.188, 13.372], [5.062, 3.466, 10.742], [3.846, 1.567, 15.932]]}, "structure_after_r2SCAN": {"cell_angstrom": [10.5, 10.5, 29.0], "elements": "Si Si O O O Si O Si Si O O Si O O Si O O O O O O Si O O Si Si Si Si O O O Si O O O O Si O Si O O O O O Si O O O Si O O Si O Si O O Si O O O Si O Si O O O O O Si O Si O O O O Hf O Hf O Hf O O Hf O Hf Hf O O Hf O O O Hf O Hf O Hf O O O Hf O Hf O Hf Hf O Hf O O O O O O O O O O O O Hf O O O O Hf Hf O O Hf O O O Hf Hf Hf O Hf O O Hf O O O O Ce O Ge O Ce O Ce O Ge Ge O Ge O O O O O O O O O O Ce", "tags": "011011000100011110110110101111011001110111111100100100111010000011000100212111112222122221121212211111221112212111212121221212121222212221112211111111111111111111111111", "positions_angstrom": [[5.265, 9.789, 6.067], [7.568, 5.734, 9.124], [9.587, 9.013, 15.188], [4.364, 3.748, 6.472], [8.708, 5.372, 10.227], [7.112, 1.797, 14.404], [2.082, 4.79, 7.123], [4.171, 7.804, 8.081], [0.012, 1.104, 6.794], [5.029, 7.614, 11.94], [4.382, 6.175, 7.8], [0.307, 8.926, 5.802], [2.952, 1.602, 7.277], [1.519, 1.266, 11.617], [8.114, 9.206, 10.63], [8.256, 5.526, 13.482], [9.169, 1.878, 20.043], [5.263, 8.869, 7.445], [3.425, 9.725, 11.731], [7.114, 1.683, 12.754], [6.665, 4.502, 8.593], [3.683, 8.211, 11.231], [1.791, 2.926, 9.013], [0.81, 10.486, 5.906], [0.405, 1.811, 12.668], [8.231, 9.89, 6.039], [0.873, 7.765, 11.193], [6.369, 7.736, 11.045], [6.043, 0.797, 15.14], [1.091, 9.293, 10.676], [0.596, 0.721, 8.292], [8.116, 1.676, 11.481], [3.084, 4.582, 12.238], [3.448, 6.298, 5.431], [4.139, 8.991, 5.141], [6.527, 9.15, 10.208], [2.178, 10.453, 10.992], [7.422, 2.422, 10.208], [2.056, 1.378, 8.61], [2.411, 7.304, 11.67], [9.131, 8.51, 9.6], [10.36, 7.725, 12.409], [6.455, 6.565, 9.966], [7.008, 3.4, 14.693], [10.313, 5.287, 10.002], [3.483, 8.292, 14.284], [1.498, 8.148, 5.011], [10.365, 4.466, 8.599], [1.484, 4.548, 12.558], [6.758, 9.815, 5.381], [2.825, 8.132, 7.222], [6.144, 3.201, 9.521], [8.307, 6.558, 7.892], [2.994, 7.885, 5.614], [3.935, 8.08, 9.642], [2.864, 0.471, 9.625], [6.891, 4.88, 14.003], [8.932, 0.849, 6.431], [0.497, 6.767, 9.944], [9.318, 9.075, 5.113], [3.603, 5.219, 6.692], [0.397, 2.699, 6.684], [4.455, 2.186, 7.079], [5.073, 0.924, 6.242], [7.824, 8.001, 11.793], [5.702, 4.843, 12.873], [5.297, 2.321, 8.478], [10.45, 8.149, 7.221], [1.056, 3.74, 7.792], [4.458, 6.711, 16.572], [9.045, 8.014, 8.05], [8.076, 9.159, 7.472], [1.934, 5.787, 23.792], [3.522, 8.879, 18.329], [8.929, 5.787, 23.788], [9.007, 7.413, 13.863], [1.646, 2.462, 15.845], [3.786, 7.601, 19.925], [1.968, 10.006, 20.245], [3.78, 0.391, 19.528], [8.922, 2.978, 23.848], [1.928, 0.536, 23.798], [0.18, 1.828, 23.426], [0.184, 0.575, 21.842], [7.565, 9.73, 15.644], [8.936, 9.666, 22.328], [8.934, 0.538, 23.799], [0.179, 3.301, 22.039], [3.681, 7.077, 23.424], [5.05, 9.388, 20.274], [5.474, 4.488, 20.252], [5.431, 8.227, 23.851], [7.578, 8.865, 18.984], [5.427, 0.536, 23.784], [10.057, 7.975, 16.963], [7.189, 0.57, 21.842], [1.932, 4.414, 22.32], [7.466, 3.286, 18.714], [1.845, 4.492, 20.253], [6.647, 8.333, 16.953], [7.077, 1.727, 19.947], [5.051, 1.96, 20.009], [8.926, 4.412, 22.322], [7.167, 5.823, 21.842], [0.172, 0.338, 19.676], [3.618, 3.538, 19.645], [4.278, 2.468, 13.626], [5.424, 4.417, 22.324], [1.934, 2.979, 23.848], [6.363, 7.248, 19.503], [1.931, 8.229, 23.85], [4.055, 3.605, 17.579], [8.711, 9.554, 17.385], [0.705, 9.604, 17.874], [7.186, 8.547, 22.039], [9.547, 2.292, 11.898], [5.426, 5.785, 23.802], [9.078, 9.628, 20.179], [3.669, 0.568, 21.836], [9.065, 4.789, 20.107], [5.432, 9.658, 22.321], [5.424, 2.977, 23.848], [9.388, 7.242, 18.733], [3.682, 8.543, 22.031], [9.54, 3.189, 16.398], [3.676, 1.828, 23.418], [0.419, 5.981, 19.742], [3.678, 3.291, 22.023], [7.0, 5.518, 17.545], [7.18, 7.076, 23.426], [0.184, 8.547, 22.029], [0.186, 5.824, 21.837], [7.174, 3.297, 22.029], [9.47, 3.258, 18.496], [0.184, 7.081, 23.42], [1.933, 9.665, 22.322], [3.685, 5.82, 21.84], [7.092, 5.376, 19.552], [0.323, 4.828, 18.018], [1.852, 7.318, 20.002], [7.177, 1.83, 23.42], [8.936, 8.227, 23.851], [9.639, 6.464, 15.624], [3.664, 5.794, 18.892], [0.084, 1.589, 18.083], [0.144, 0.903, 15.97], [0.273, 0.74, 13.817], [2.267, 9.061, 17.131], [1.275, 5.672, 13.69], [0.455, 4.539, 15.716], [6.885, 0.203, 18.813], [3.529, 6.51, 14.162], [1.552, 7.545, 16.622], [3.661, 5.28, 17.237], [6.228, 6.691, 16.583], [8.541, 0.148, 11.096], [4.563, 3.59, 12.37], [7.318, 8.392, 14.281], [0.594, 4.595, 11.22], [2.481, 1.949, 19.473], [4.238, 0.841, 17.562], [2.648, 5.077, 15.837], [6.164, 5.966, 14.978], [2.348, 10.341, 15.936], [8.433, 1.072, 15.035], [0.99, 3.196, 13.311], [5.06, 3.447, 10.701], [3.768, 1.678, 15.841]]}, "run_times": ["melt and quench of 2 cells with the learned potential PET-MAD, 64 runs (168 atoms): 2,917 to 5,629 s each on 4 vCPUs (AMD EPYC, Intel Xeon).", "r²SCAN relaxation, 128 runs (168 atoms): 474 to 12,619 s each on 16 vCPUs (AMD EPYC, Intel Xeon).", "HSE06 single point, 4 runs (168 atoms): 518 to 1,249 s each on 16 vCPUs (AMD EPYC, Intel Xeon)."]}